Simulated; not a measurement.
{"formula": "Mn3Cr3O8", "space_group": "C2/m", "property": "phonon spectrum", "method": {"name": "harmonic phonons by finite displacements in r²SCAN+U", "program": "The DFT code for the forces and phonopy 4.13 for the interpolation, with our own scripts for the force constants and sums", "known_error": "In our tests of r²SCAN on magnetic insulators, mostly with a U, the highest optical frequency at Γ, without any longitudinal shift, was typically 1% from the measured one and at worst 35% (17 crystals), and the entropy, which lacks the spins' part, up to 22% too low (4)."}, "notes": ["The force constants are from frozen waves at 6 distinct wavevectors, on a superlattice that is at least 11 Å across.", "Its magnetic state has less symmetry than its space group, as has any distortion that comes with it, which can split modes, and where it makes two kinds of one named point, the softer is listed.", "The LO–TO splitting is from Born charges and ε∞ found by perturbation theory with PBEsol+U, on the crystal as relaxed in PBEsol+U, with a U of 2.8 eV on Cr and 3.9 eV on Mn, so the longitudinal modes and the highest frequency are less sure than the rest.", "The optical frequencies at Γ are without the shift of the longitudinal modes.", "The sums over the modes are given whether or not the crystal survives to each temperature, and leave out anharmonicity, thermal expansion and the spins' part.", "An instability between the calculated wavevectors could be missed, as could a weak one to a uniform strain.", "The Debye temperature is that of a Debye spectrum with the same mean frequency, and can lie far from the usual one, which rests on the sound waves.", "The dispersion's lines are in the reciprocal axes of the conventional cell, and run from Γ up to the wave that doubles the primitive cell. A point with * is interpolated, which is least sure for the lowest branches, and can make a real mode imaginary. At ζ = 0 the longitudinal modes have their shift for that direction.", "Wavevectors q are in the reciprocal axes of the conventional cell.", "The remaining notes are on the crystal's structure and ground state.", "In our tests on oxides, the gap in r²SCAN with a U missed measured ones by 0.5 eV on average, and was about as often too wide as too narrow.", "r²SCAN+U can choose the wrong magnetic order, or give one to a crystal that really has none."], "caution": "The crystal's structure or ground state is in some doubt; see the notes after the results.", "values": {"has_imaginary_modes": false, "highest_frequency_cm-1": 680, "optical_frequencies_at_gamma_cm-1": [171, 183, 183, 185, 189, 194, 195, 197, 205, 269, 299, 325, 334, 336, 358, 362, 388, 411, 430, 430, 435, 442, 446, 453, 458, 464, 480, 485, 486, 489, 499, 558, 571, 580, 582, 584, 598, 627, 661], "highest_longitudinal_frequency_at_gamma_cm-1": 680, "frequencies_at_zone_boundary_cm-1": {"q = (1, 0, 1/2)": [78, 93, 131, 137, 171, 185, 191, 198, 206, 238, 242, 256, 263, 269, 270, 335, 340, 350, 378, 384, 412, 416, 428, 435, 437, 446, 450, 457, 468, 472, 505, 520, 529, 531, 545, 565, 574, 584, 592, 611, 658, 674], "q = (1/2, 1/2, 0)": [91, 97, 134, 137, 162, 176, 193, 197, 205, 233, 247, 253, 265, 277, 283, 308, 344, 356, 367, 372, 406, 419, 428, 432, 443, 446, 446, 464, 478, 479, 500, 513, 525, 554, 557, 561, 565, 580, 607, 620, 646, 658], "q = (0, 0, 1/2)": [97, 98, 135, 138, 170, 175, 182, 193, 213, 220, 258, 264, 265, 275, 290, 312, 335, 343, 355, 362, 414, 421, 428, 432, 442, 451, 457, 460, 476, 480, 506, 519, 519, 553, 554, 558, 564, 574, 607, 616, 664, 666], "q = (1, 0, 0)": [116, 122, 130, 130, 180, 185, 191, 193, 231, 241, 248, 256, 264, 279, 283, 293, 336, 351, 351, 358, 408, 421, 430, 435, 440, 444, 445, 468, 469, 480, 521, 522, 544, 548, 551, 561, 570, 578, 601, 618, 631, 649], "q = (1/2, 1/2, 1/2)": [124, 130, 131, 132, 183, 187, 189, 190, 224, 237, 252, 258, 262, 270, 289, 293, 317, 355, 363, 378, 392, 423, 425, 436, 439, 449, 453, 464, 472, 475, 529, 537, 546, 550, 554, 559, 562, 573, 607, 617, 633, 641]}, "dispersion_cm-1": {"(ζ, 0, 0)": {"ζ = 0": [0, 0, 0, 171, 183, 183, 185, 189, 194, 197, 198, 205, 274, 299, 325, 336, 342, 358, 364, 398, 411, 430, 430, 435, 442, 447, 458, 464, 480, 481, 486, 489, 499, 533, 558, 573, 582, 583, 598, 622, 645, 661], "ζ = 1/2*": [72, 75, 132, 154, 156, 180, 188, 194, 197, 216, 219, 226, 279, 283, 326, 331, 332, 348, 352, 388, 415, 419, 434, 435, 438, 441, 446, 467, 470, 480, 502, 507, 521, 538, 559, 568, 578, 581, 607, 615, 639, 657], "ζ = 1": [116, 122, 130, 130, 180, 185, 191, 193, 231, 241, 248, 256, 264, 279, 283, 293, 336, 351, 351, 358, 408, 421, 430, 435, 440, 444, 445, 468, 469, 480, 521, 522, 544, 548, 551, 561, 570, 578, 601, 618, 631, 649]}, "(0, ζ, 0)": {"ζ = 0": [0, 0, 0, 171, 183, 185, 189, 189, 195, 195, 197, 206, 269, 299, 325, 334, 336, 362, 363, 388, 411, 430, 430, 435, 443, 446, 453, 458, 480, 485, 485, 489, 499, 534, 558, 571, 580, 584, 598, 627, 651, 662], "ζ = 1/2*": [90, 109, 142, 148, 162, 176, 185, 195, 211, 214, 219, 257, 263, 290, 299, 324, 325, 360, 369, 370, 393, 424, 430, 432, 443, 447, 447, 463, 477, 478, 501, 520, 528, 551, 556, 560, 562, 590, 597, 628, 639, 654], "ζ = 1": [116, 122, 130, 130, 180, 185, 191, 193, 231, 241, 248, 256, 264, 279, 283, 293, 336, 351, 351, 358, 408, 421, 430, 435, 440, 444, 445, 468, 469, 480, 521, 522, 544, 548, 551, 561, 570, 578, 601, 618, 631, 649]}, "(0, 0, ζ)": {"ζ = 0": [0, 0, 0, 171, 183, 183, 185, 189, 194, 197, 198, 205, 269, 299, 325, 335, 336, 358, 362, 399, 411, 430, 430, 435, 442, 448, 455, 464, 478, 480, 486, 488, 499, 529, 558, 572, 580, 582, 598, 619, 661, 676], "ζ = 1/4*": [57, 59, 127, 162, 164, 180, 183, 189, 196, 201, 218, 222, 272, 295, 321, 332, 343, 349, 354, 373, 413, 425, 432, 433, 441, 447, 452, 462, 472, 480, 498, 504, 511, 543, 557, 566, 572, 576, 610, 616, 660, 672], "ζ = 1/2": [97, 98, 135, 138, 170, 175, 182, 193, 213, 220, 258, 264, 265, 275, 290, 312, 335, 343, 355, 362, 414, 421, 428, 432, 442, 451, 457, 460, 476, 480, 506, 519, 519, 553, 554, 558, 564, 574, 607, 616, 664, 666]}}, "density_of_states": {"bin_width_cm-1": 40, "percent_of_modes": [0, 1, 3, 5, 10, 6, 6, 5, 7, 5, 9, 13, 4, 9, 7, 5, 4]}, "mean_frequency_cm-1": 382, "mean_frequency_by_element_cm-1": {"Mn": 232, "Cr": 314, "O": 463}, "debye_temperature_of_the_mean_frequency_K": 732, "widest_gap_cm-1": 0, "zero_point_energy_meV_per_atom": 71.0, "vibrational_free_energy_meV_per_atom": {"50 K": 71, "100 K": 70, "200 K": 64, "298 K": 50, "600 K": -25, "1000 K": -181}, "vibrational_entropy_J_per_K_mol_atoms": {"50 K": 0.6, "100 K": 2.9, "200 K": 9.7, "298 K": 16.2, "600 K": 31.0, "1000 K": 43.2}, "isochoric_heat_capacity_J_per_K_mol_atoms": {"50 K": 1.6, "100 K": 5.9, "200 K": 14.0, "298 K": 18.6, "600 K": 23.0, "1000 K": 24.2}, "isochoric_specific_heat_at_298_K_J_per_g_K": 0.58, "mean_on_site_force_constant_N_per_m": {"Mn": 218, "Cr": 356, "O": 218}, "rms_displacement_along_one_axis_at_298_K_Å": {"Mn": 0.07, "Cr": 0.06, "O": 0.072}, "rms_displacement_along_one_axis_at_0_K_Å": {"Mn": 0.04, "Cr": 0.036, "O": 0.052}, "rms_displacement_by_axis_at_298_K_Å": {"Mn": {"a": 0.07, "b": 0.071, "c": 0.068}, "Cr": {"a": 0.061, "b": 0.061, "c": 0.06}, "O": {"a": 0.073, "b": 0.071, "c": 0.071}}}, "structure": {"cell": {"a": 10.538, "b": 5.945, "c": 5.922, "beta": 124.95}, "sites": [["Mn", "2a", 0, 0, 0], ["Mn", "4i", 0.3784, 0, 0.6323], ["Cr", "2c", 0, 0, 0.5], ["Cr", "4e", 0.25, 0.25, 0], ["O", "4i", 0.2319, 0, 0.7546], ["O", "4i", 0.2518, 0, 0.2224], ["O", "8j", 0.0177, 0.2212, 0.773]], "relaxed_in": "r²SCAN+U (U = 1.7 eV on Mn and 1 eV on Cr)", "starting_structure": "a calculated one from the Materials Project"}, "ground_state": {"method": "r²SCAN+U", "program": "dft", "energy_above_hull_meV_per_atom": 9, "magnetic_order": "antiferromagnetic"}, "notes_on_the_results": {"notes": ["The zone's boundary is listed only where a wave doubles the cell. The softest mode there has 49% of its kinetic energy on Cr, 31% on O and 20% on Mn, and moves the atoms mostly along b. Cr moves furthest.", "The spectrum has no gap wider than 6 cm⁻¹.", "The forces are those of its calculated antiferromagnetic order at 0 K.", "The remaining notes are on the crystal's structure and ground state.", "In rougher runs, whose k-points may differ, another magnetic order lies only 2.1 meV per Mn or Cr atom above the one that is given, and has a gap in r²SCAN+U that is about 0.4 eV narrower.", "In its magnetic order, a distortion shifts atoms by up to 0.01 Å, which is averaged out in the structure that is given."]}, "run_times": {"this_property": ["r²SCAN+U single point, 193 runs (spin-polarised): from 26 s (28 atoms, 96 k-points) to 2.0 min (56 atoms, 48 k-points) on 16 vCPUs, summing to 3.3 h.", "PBEsol+U single point, 2 runs (28 atoms, 36 k-points, spin-polarised): 27 to 30 s each on 4 vCPUs (AMD EPYC).", "PBEsol+U single point (28 atoms, 140 k-points, spin-polarised): 30 s on 16 vCPUs (AMD EPYC).", "PBEsol+U search for the lowest filling of the orbitals (28 atoms, 8 k-points, spin-polarised, light settings): 15 s on 4 vCPUs (AMD EPYC).", "PBEsol+U relaxation (28 atoms, 36 k-points, spin-polarised, 7 steps): 18 s on 16 vCPUs (AMD EPYC).", "PBEsol+U single point with band energies, 3 runs (28 atoms, 140 k-points, spin-polarised): from 26 s (bands at 10 k-points) to 52 s (bands at 97 k-points) on 16 vCPUs (AMD EPYC), summing to 1.9 min.", "PBEsol+U DFPT permittivity and Born charges with their ground state (28 atoms, 72 k-points, further k-points of its own for the field's response, spin-polarised): 1.7 min on 16 vCPUs (AMD EPYC).", "phonopy, phonon spectrum and thermal properties from given force constants (14 atoms): 9 s on 4 vCPUs (AMD EPYC).", "phonopy, phonon density of states from given force constants (14 atoms): 4 s on 4 vCPUs (AMD EPYC).", "phonopy, phonon dispersion from given force constants (14 atoms): 2 s on 4 vCPUs (AMD EPYC).", "Together these used 55 vCPU-hours."]}}